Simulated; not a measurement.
{"material": "5 layers of MoS₂, stacked as AbA BcB CaC AcA CbC", "series": ["5 layers of MoS₂: the stacking changes"], "method": "Plane-wave PAW DFT in VASP, with static nuclei and a dipole correction, for a free-standing stack. It's relaxed in r²SCAN+rVV10 at 380 eV and 12×12 k-points, and again in each of rev-vdW-DF2, optB86b-vdW and LDA, on that method's own lattice. The lattice is the lone layer's. HSE06-D3(BJ) gives single points on the r²SCAN+rVV10 structures, at 350 eV and 6×6 k-points. Levels are generalised Kohn–Sham ones, on the mesh and the lines of symmetry, or for HSE06 on its mesh and at the main method's edges and valleys. Spin–orbit coupling is left out unless it's named, and starts with spin were tried in r²SCAN+rVV10. Each layer's type of structure is assumed, and it may never have been made in that form. The stacking is chosen, and keeps its threefold symmetry. It needn't be the lowest. The FFT grids are set by hand, so that compared runs share them, and VASP warns wherever one is under its accurate size.", "definitions": "A stacking's letters are its planes' sites from the bottom, with capitals for the anions and a space between layers. Two layers are parallel if the sites run the same way from the first plane of each to its second. The binding energy is against the layers alone on the same lattice, per area of one interface, and a spacing is between the facing planes of atoms. The potential's step is the electrostatic potential in the vacuum above less that below, and so is positive where the dipole points up. An electron's vacuum level is that much higher below than above. The polarisation is the dipole per area, which is ε₀ times the step. The moved electrons are those that cross the middle of a gap as the layers are put together.", "known_errors": ["Against measurements, r²SCAN+rVV10's mean absolute error, as a share of their mean, is 16% for the steps of BN's and four dichalcogenides' parallel stacks of 2 to 6 layers (chiefly Wang et al., arXiv:2108.07659, and Cao et al., arXiv:2407.20303; 14 values, mostly too low; 18% in changes between like cases, with 13 of 16 the right way; mark met); 0.3% for hexagonal layers' lattice constants, against their bulk crystals' (11 values, mostly too high; 2.2% in changes between like cases, with 53 of 53 the right way; mark met); 1.6% for the distances between layers' middles, against their bulk crystals' (13 values, mostly too high; 3.4% in changes between like cases, with 67 of 67 the right way; mark met). The marks are our own, and were set beforehand.", "r²SCAN+rVV10's steps are 10% off measured ones in bilayers and 20% in thicker stacks, for BN and dichalcogenides. It puts MoS₂'s above those of WS₂, MoSe₂ and WSe₂, where the one study of all four puts it lowest.", "The LDA has no long-range dispersion. Its binding energies in an early sample of bilayers differ from r²SCAN+rVV10's by 34% (144 cases, mostly below, and 50% at worst).", "Band edges and gaps weren't checked against measurements. These methods' gaps, HSE06's included, are usually under a free layer's quasiparticle gap."], "layers": [{"layer": "MoS₂", "structure": "trigonal prismatic (H)", "r²SCAN+rVV10": {"own_lattice_constant_A": 3.171, "strain_percent": 0.0, "size_of_its_own_step_V": 0.0}}], "each_layer_against_the_one_below": ["parallel", "parallel", "antiparallel", "parallel"], "lattice_constant_A": {"r²SCAN+rVV10": 3.171, "rev-vdW-DF2": 3.163, "optB86b-vdW": 3.161, "LDA": 3.12}, "binding_energy_meV_per_A2": {"r²SCAN+rVV10": 22.19, "LDA": 12.66}, "spacings_from_the_bottom_A": {"r²SCAN+rVV10": [3.1, 3.091, 3.11, 3.101], "rev-vdW-DF2": [3.018, 3.017, 3.041, 3.019], "optB86b-vdW": [3.036, 3.035, 3.059, 3.038], "LDA": [2.892, 2.896, 2.928, 2.895]}, "potential's_step_mV": {"r²SCAN+rVV10": -167.8, "rev-vdW-DF2": -189.1, "optB86b-vdW": -178.1, "LDA": -250.4, "HSE06-D3(BJ)": -153.6}, "methods_agree_on_its_sign": "yes", "polarisation_pC_per_m": {"r²SCAN+rVV10": -1.486, "rev-vdW-DF2": -1.674, "optB86b-vdW": -1.577, "LDA": -2.217, "HSE06-D3(BJ)": -1.36}, "rise_of_the_mean_potential_at_the_atoms_from_each_layer_to_the_next_mV": {"r²SCAN+rVV10": [-47.1, -56.5, -1.3, -61.7], "rev-vdW-DF2": [-52.8, -63.1, -1.4, -69.8], "rev-vdW-DF2 with spin–orbit coupling": [-52.8, -63.1, -1.4, -69.7], "optB86b-vdW": [-50.3, -59.5, -1.4, -65.2], "LDA": [-68.4, -83.5, -1.9, -93.8], "HSE06": [-43.4, -51.9, -1.1, -56.2]}, "electrons_moved_up_across_each_gap_1e12_per_cm2": {"r²SCAN+rVV10": [1.69, 1.78, -0.05, 1.78]}, "gap_eV": {"r²SCAN+rVV10": 1.038, "rev-vdW-DF2": 0.931, "rev-vdW-DF2 with spin–orbit coupling": 0.909, "optB86b-vdW": 0.965, "LDA": 0.788, "HSE06": 1.454}, "valence_and_conduction_edges_against_the_vacuum_above_eV": {"r²SCAN+rVV10": [-5.588, -4.551], "rev-vdW-DF2": [-5.609, -4.678], "rev-vdW-DF2 with spin–orbit coupling": [-5.606, -4.697], "optB86b-vdW": [-5.577, -4.612], "LDA": [-5.523, -4.735], "HSE06": [-5.821, -4.368]}, "their_places": {"r²SCAN+rVV10": ["Γ, with 2%, 16%, 36%, 34% and 11% on the layers from the bottom", "K, with 100%, 0%, 0%, 0% and 0% on the layers from the bottom"], "rev-vdW-DF2 with spin–orbit coupling": ["Γ, with 2%, 15%, 35%, 36% and 12% on the layers from the bottom", "0.53 of the way from Γ to K, with 28%, 37%, 24%, 10% and 2% on the layers from the bottom"], "HSE06": ["Γ, with 3%, 18%, 36%, 33% and 10% on the layers from the bottom", "K, with 100%, 0%, 0%, 0% and 0% on the layers from the bottom"]}, "r²SCAN+rVV10_structure": {"cell_A": [[2.7463, -1.5856, 0.0], [2.7463, 1.5856, 0.0], [0.0, 0.0, 43.0]], "fractional_positions": {"S": "0.0000 0.0000 0.1746; 0.0000 0.0000 0.2471; 0.3333 0.3333 0.3192; 0.3333 0.3333 0.3917; 0.6667 0.6667 0.4636; 0.6667 0.6667 0.5361; 0.0000 0.0000 0.6084; 0.0000 0.0000 0.6809; 0.6667 0.6667 0.7530; 0.6667 0.6667 0.8255", "Mo": "0.3333 0.3333 0.2109; 0.6667 0.6667 0.3554; 0.0000 0.0000 0.4998; 0.6667 0.6667 0.6446; 0.3333 0.3333 0.7892"}}, "run_times": ["r²SCAN+rVV10 relaxation in VASP, 3 runs (3 atoms): 91 to 119 s each on 8 vCPUs (AMD EPYC).", "r²SCAN+rVV10 relaxation in VASP (15 atoms): 729 s on 16 vCPUs (AMD EPYC).", "r²SCAN+rVV10 single point and bands in VASP (15 atoms): 324 s on 32 vCPUs (AMD EPYC).", "rev-vdW-DF2 relaxation in VASP, 3 runs (3 to 15 atoms): 71 to 518 s each on 8 vCPUs (AMD EPYC).", "rev-vdW-DF2 single point and bands in VASP (15 atoms): 250 s on 16 vCPUs (AMD EPYC).", "rev-vdW-DF2 single point and bands with spin–orbit coupling in VASP (15 atoms): 979 s on 32 vCPUs (AMD EPYC).", "optB86b-vdW relaxation in VASP, 3 runs (3 to 15 atoms): 59 to 488 s each on 8 vCPUs (AMD EPYC, Intel Xeon).", "optB86b-vdW single point and bands in VASP (15 atoms): 277 s on 16 vCPUs (AMD EPYC).", "LDA relaxation in VASP, 3 runs (3 to 15 atoms): 29 to 895 s each on 8 vCPUs (AMD EPYC).", "LDA single point and bands in VASP (15 atoms): 213 s on 16 vCPUs (Intel Xeon).", "r²SCAN+rVV10 single points with spin in VASP (15 atoms): 1,190 s on 16 vCPUs (AMD EPYC).", "r²SCAN+rVV10 single points of the layers, together and alone, in VASP (15 atoms): 600 s on 16 vCPUs (AMD EPYC).", "HSE06-D3(BJ) single point in VASP (15 atoms): 920 s on 32 vCPUs (AMD EPYC)."]}